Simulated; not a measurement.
{"formula": "Sr2SiO4", "space_group": "Pnma", "property": "electric field gradients and quadrupole couplings", "method": {"name": "r²SCAN", "program": "dft", "known_error": "In our tests on 74 crystals, 83 quadrupole couplings of various elements lay typically 10% from the measured ones, and within 25% four times in five, though small ones can be far off."}, "notes": ["The gradients are for atoms at rest. Vzz is the tensor's principal value of largest size. A coupling is the size of eQVzz/h, for the isotope's tabulated quadrupole moment Q (Stone, IAEA, INDC(NDS)-0833, 2021). A site's number counts its element's sites in the structure's order.", "The remaining notes are on the crystal's structure and ground state.", "A real form can lie above another if it is made at high pressure or temperature. DFT can also misrank two forms, as r²SCAN puts rutile above anatase, and hcp Co above bcc.", "The gap in r²SCAN is typically 20 to 30% too narrow, by our tests."], "caution": "Some of these results are doubtful; see the notes after them.", "structure": {"cell": {"a": 7.076, "b": 5.601, "c": 9.82}, "sites": [["Sr", "4c", 0.0038, 0.25, 0.1965], ["Sr", "4c", 0.3449, 0.25, 0.9253], ["Si", "4c", 0.2788, 0.25, 0.5795], ["O", "4c", 0.0072, 0.25, 0.9259], ["O", "4c", 0.1844, 0.25, 0.426], ["O", "8d", 0.1982, 0.012, 0.6549]], "relaxed_in": "r²SCAN", "starting_structure": "a calculated one from the Materials Project"}, "values": {"sites": {"Sr1": {"Vzz_1e21_V_per_m2": 6.47, "asymmetry": 0.85, "isotope": "87Sr", "quadrupole_coupling_size_MHz": 47.7, "highest_NQR_line_MHz": 7.47}, "Sr2": {"Vzz_1e21_V_per_m2": -6.23, "asymmetry": 0.46, "isotope": "87Sr", "quadrupole_coupling_size_MHz": 46.0, "highest_NQR_line_MHz": 7.53}, "Si": {"Vzz_1e21_V_per_m2": 1.18, "asymmetry": 0.86}, "O1": {"Vzz_1e21_V_per_m2": 3.51, "asymmetry": 0.16, "Vzz_axis": "towards a neighbouring Si", "isotope": "17O", "quadrupole_coupling_size_MHz": 2.17, "highest_NQR_line_MHz": 0.649}, "O2": {"Vzz_1e21_V_per_m2": 3.18, "asymmetry": 0.32, "Vzz_axis": "towards a neighbouring Si", "isotope": "17O", "quadrupole_coupling_size_MHz": 1.97, "highest_NQR_line_MHz": 0.579}, "O3": {"Vzz_1e21_V_per_m2": 2.69, "asymmetry": 0.39, "Vzz_axis": "towards a neighbouring Si", "isotope": "17O", "quadrupole_coupling_size_MHz": 1.67, "highest_NQR_line_MHz": 0.486}}}, "ground_state": {"method": "r²SCAN", "program": "dft", "energy_above_hull_meV_per_atom": 6, "magnetic_order": "none"}, "notes_on_the_results": {"notes": ["By Löwdin's projections, O1's p orbital along the axis of Vzz holds 1.63 electrons, and the two across it 1.73 each on average; O2's p orbital along the axis of Vzz holds 1.64 electrons, and the two across it 1.73 each on average; O3's p orbital along the axis of Vzz holds 1.64 electrons, and the two across it 1.73 each on average. These counts move charge from anions to cations, so they compare only between sites with like neighbours, and to about 0.03 electron. So small an imbalance says little about the gradient.", "Where the asymmetry is near 1, Vzz's sign and axis say little.", "The remaining notes are on the crystal's structure and ground state.", "The crystal lies 6 meV per atom above another structure of this formula, one from the Materials Project in space group P2_1/c."]}, "run_times": {"this_property": ["r²SCAN single point with electric field gradients (28 atoms, 96 k-points): 6 s on 16 vCPUs (AMD EPYC).", "r²SCAN single point (28 atoms, 96 k-points): 25 s on 16 vCPUs (Intel Xeon).", "Together these used 8.3 vCPU-minutes."]}}